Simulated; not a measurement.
{"formula": "KNH2", "space_group": "P2_1/m", "property": "band gap", "method": {"name": "HSE06, without phonons or spin–orbit coupling, but for the values that name the coupling", "program": "dft", "known_error": "In our tests on 150 semiconductors to which it gave 1 to 4 eV, HSE06 missed the measured gap by 0.3 eV on average, and was up to about 1 eV too narrow in ionic ones."}, "notes": ["Coordinates of k are in the reciprocal axes of the conventional cell."], "caution": "The crystal's structure or ground state is in some doubt; see the notes after the results.", "values": {"band_gap_eV": 3.68, "gap_type": "direct", "valence_top_at": "Γ", "conduction_bottom_at": "Γ", "least_direct_gap_eV": 3.68, "band_gap_with_spin_orbit_eV": 3.68}, "structure": {"cell": {"a": 4.508, "b": 3.71, "c": 6.1, "beta": 95.49}, "sites": [["K", "2e", 0.2229, 0.25, 0.3088], ["N", "2e", 0.275, 0.25, 0.7665], ["H", "4f", 0.3028, 0.0377, 0.874]], "relaxed_in": "r²SCAN+rVV10", "starting_structure": "a measured one from the Crystallography Open Database"}, "ground_state": {"method": "r²SCAN+rVV10", "program": "dft", "energy_above_hull_meV_per_atom": 0, "band_gap_eV": 2.74, "magnetic_order": "none"}, "notes_on_the_results": {"notes": ["The valence bands are as high at the zone-boundary point k = (0, 0, 0.5), to within 0.01 eV.", "Spin–orbit coupling doesn't change the gap in r²SCAN on this structure, and so is taken not to change HSE06's.", "The remaining notes are on the crystal's structure and ground state.", "Its volume ends 8% smaller than in the measured structure from which it began. The calculation leaves out thermal and zero-point expansion.", "Learned potentials relaxed some other structures of this formula and put them higher, and DFT didn't calculate them, so one may still be lower."]}, "run_times": {"this_property": ["HSE06 single point with band energies (8 atoms, 90 k-points, bands at 5 k-points): 9 s on 16 vCPUs (AMD EPYC).", "r²SCAN single point, 2 runs (8 atoms): 4 s (90 k-points) and 8 s (350 k-points) on 4 vCPUs (AMD EPYC).", "r²SCAN single point with band energies, 2 runs (8 atoms, 90 k-points): 6 s (bands at 20 k-points) and 10 s (bands at 180 k-points) on 4 vCPUs (AMD EPYC).", "r²SCAN+SOC single point with band energies (8 atoms, 90 k-points, with a search for the band edges over many further k-points): 6 s on 16 vCPUs (AMD EPYC).", "Together these used 5.9 vCPU-minutes.", "Of these, the runs added for a study of the band edges with spin–orbit coupling (methods run: r²SCAN, r²SCAN+SOC) used 3.5 vCPU-minutes.", "A calculation may also rest on runs that weren't added for it."]}}